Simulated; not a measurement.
{"formula": "Bi2InO4F", "space_group": "C2/m", "property": "electronic permittivity and Born charges", "method": {"name": "HSE06 perturbation theory, with the ions held, on the structure from r²SCAN", "program": "dft", "known_error": "In our tests of HSE06 on 19 crystals without moments, the electronic permittivity was typically 2% from the measured one, and at worst 35% too low."}, "notes": ["The indices and the reflectance, at normal incidence, hold well below the gap and above the vibrations, and the polarisability is by Clausius and Mossotti's relation. A single permittivity is a mean over directions, and the single index and the reflectance follow from the mean electronic permittivity. The principal indices are listed lowest first, and the birefringence is their spread.", "Tensors have x along a and y in the plane of a and b, and a Born tensor is that of the atom at its site's listed position, with a row for each direction of the field. An element's sites are numbered in the structure's order.", "The structure's stability wasn't tested in HSE06.", "The values leave out spin–orbit coupling.", "The remaining notes are on the crystal's structure and ground state.", "With spin–orbit coupling a gap in r²SCAN is usually too narrow, so it needn't be nearer the real one than the gap without."], "structure": {"cell": {"a": 10.642, "b": 3.423, "c": 6.812, "beta": 114.89}, "sites": [["Bi", "4i", 0.1958, 0, 0.7023], ["In", "2a", 0, 0, 0], ["O", "4i", 0.1746, 0, 0.3223], ["O", "4i", 0.377, 0, 0.034], ["F", "2d", 0, 0.5, 0.5]], "relaxed_in": "r²SCAN", "starting_structure": "a calculated one, made by putting other elements into a structure from the Materials Project or the Crystallography Open Database and relaxing it with the learned potential PET-OMat"}, "values": {"electronic_permittivity": 5.08, "refractive_index": 2.25, "principal_refractive_indices": [2.173, 2.269, 2.319], "birefringence": 0.146, "reflectance_below_the_gap": 0.149, "electronic_polarisability_Å3_per_formula_unit": 15.5, "electronic_permittivity_tensor": [[4.74, 0, -0.09], [0, 5.38, 0], [-0.09, 0, 5.13]], "born_charges_e": [{"site": "Bi", "mean": 4.53, "tensor": [[3.65, 0, -0.12], [0, 5.04, 0], [-0.07, 0, 4.91]]}, {"site": "In", "mean": 3.54, "tensor": [[4.06, 0, 0.61], [0, 3.71, 0], [0.69, 0, 2.85]]}, {"site": "O1", "mean": -2.7, "tensor": [[-2.21, 0, 0.27], [0, -3.14, 0], [0.42, 0, -2.76]]}, {"site": "O2", "mean": -2.62, "tensor": [[-2.5, 0, 0.03], [0, -2.64, 0], [-0.17, 0, -2.74]]}, {"site": "F", "mean": -1.95, "tensor": [[-1.94, 0, -0.96], [0, -2.23, 0], [-1.04, 0, -1.68]]}]}, "ground_state": {"method": "r²SCAN", "program": "dft", "energy_above_hull_meV_per_atom": 51, "magnetic_order": "none"}, "notes_on_the_results": {"notes": ["The remaining notes are on the crystal's structure and ground state.", "Without spin–orbit coupling, a wide gap in r²SCAN of an oxide of Bi is typically within about 10% of the measured edge of absorption."]}, "run_times": {"this_property": ["HSE06 single point (8 atoms, 45 k-points): 9 s on 16 vCPUs (Intel Xeon).", "HSE06 DFPT permittivity and Born charges with their ground state (8 atoms, 45 k-points, further k-points of its own for the field's response): 35 s on 16 vCPUs (Intel Xeon).", "Together these used 12 vCPU-minutes."]}}